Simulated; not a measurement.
{"formula": "Bi2MoO6", "space_group": "Cmce", "property": "relaxed structure and formation energy", "method": {"name": "r²SCAN", "program": "dft", "known_error": "On oxides and halides in our tests, it missed measured formation enthalpies by 0.07 eV per atom and volumes by 1% on average. Its competing phases and elements may have used one too. Put on one zero, their energies agreed within 0.13 meV per atom in nine of ten, but about one magnetic run in fifty ended in another state."}, "notes": ["A learned potential took the relaxation's first steps, and DFT finished it. No distortion of lower symmetry was looked for, except any that an order of spins or orbitals brings, so the crystal may be unstable against one.", "The values with spin–orbit coupling rest on a further run, with no atom moved. All the others leave it out. In our tests on four compounds of Pb, formation energies lay 0.12 eV per atom below measured enthalpies on average without the coupling, and 0.03 below with it.", "The hull is built from a list of measured and predicted phases of these elements, in the same method. Most of those were relaxed by a learned potential and then loosely by DFT, which in a few left the potential's cell as it was.", "In our tests the cohesive energies of 22 transition metals missed by 0.4 eV per atom on average, and a compound carries its elements' errors in proportion.", "Without spin–orbit coupling, which lowers free atoms of Tl, Pb, Bi and Po, the cohesive energy is too high.", "A label such as O1 counts that element's sites, in the structure's order.", "The formation energy is relative to rhombohedral Bi, bcc Mo and O₂ molecules.", "A real form can lie above another if it is made at high pressure or temperature. DFT can also misrank two forms, as r²SCAN puts rutile above anatase, and hcp Co above bcc."], "caution": "Some of these results are doubtful; see the notes after them.", "structure": {"cell": {"a": 5.374, "b": 16.632, "c": 5.387}, "sites": [["Bi", "8f", 0, 0.1726, 0.4769], ["Mo", "4a", 0, 0, 0], ["O", "8e", 0.25, 0.2499, 0.25], ["O", "8e", 0.25, 0.4813, 0.25], ["O", "8f", 0, 0.1099, 0.0766]], "relaxed_in": "r²SCAN", "before_relaxation": {"source": "a calculated one from the Materials Project", "space_group": "Cmce", "cell": {"a": 5.447, "b": 16.899, "c": 5.464}, "sites": [["Bi", "8f", 0, 0.1734, 0.4753], ["Mo", "4a", 0, 0, 0], ["O", "8e", 0.25, 0.2511, 0.25], ["O", "8e", 0.25, 0.4798, 0.25], ["O", "8f", 0, 0.1097, 0.0809]]}}, "values": {"formation_energy_eV_per_atom": -1.686, "energy_above_hull_meV_per_atom": 59, "cohesive_energy_eV_per_atom": 4.71, "band_gap_eV": 0.45, "gap_is_direct": false, "least_direct_gap_eV": 0.62, "density_g_per_cm3": 8.41, "volume_Å3_per_atom": 13.37, "magnetic_order": "none", "formation_energy_with_spin_orbit_eV_per_atom": -1.579, "band_gap_with_spin_orbit_eV": 0.48, "least_direct_gap_with_spin_orbit_eV": 0.61, "dimensions_of_bonding": 3, "is_polar": false, "nearest_neighbours_Å": {"Mo–O": 1.87, "Bi–O": 2.23}, "neighbours": {"Bi": "7 O (5 at 2.23 to 2.40 and 2 at 2.90 Å) [2 more O at 3.24 Å]", "Mo": "6 O (2 at 1.87 and 4 at 1.93 Å) [MoO₆ octahedron]", "O1": "4 Bi (2 at 2.23 and 2 at 2.37 Å)", "O2": "2 Mo at 1.93 Å (161° apart)", "O3": "1 Mo at 1.87 Å and 3 Bi (1 at 2.40 and 2 at 2.90 Å)"}, "shortest_distances_of_other_pairs_Å": {"Bi–Bi": 3.63, "Mo–Mo": 3.8, "Bi–Mo": 3.85}, "lowest_mixture_of_other_formulas": [{"formula": "Bi14Mo5O36", "space_group": "C2", "share_of_atoms": 0.679, "formation_energy_eV_per_atom": -1.665, "structure_is_from": "the Materials Project"}, {"formula": "Bi2Mo2O9", "space_group": "P2_1/c", "share_of_atoms": 0.321, "formation_energy_eV_per_atom": -1.857, "structure_is_from": "the Materials Project"}], "energy_above_that_mixture_meV_per_atom": 40}, "measured": ["Measured on Bi2MoO6 (Pca21): band gap 2.7 eV (approximate value).", "Measured on Bi2MoO6 (Pca21): band gap 2.6 eV.", "Measured on Bi2MoO6 (γ, koechlinite, Pca21): density 8.26 g/cm³ (pycnometry).", "Measured on Bi2MoO6 (γ, Pca21): density 8.25 g/cm³ (X-ray density, X-ray diffraction).", "Measured on Bi2MoO6 (Pca21): optical gap 2.72 eV (direct transition assumed, diffuse reflectance Tauc plot).", "Measured on Bi2MoO6 (Pca21): volume 13.59 Å³/atom (diffraction).", "Measured on Bi2MoO6 (Pca21): volume 13.62 Å³/atom (diffraction)."], "notes_on_the_results": {"notes": ["With a gap as narrow as this crystal's, r²SCAN can put the wrong valley lowest, as it does in Ge.", "Through its 7 O, Bi shares faces with 2 Bi, edges with 4 Bi, and corners with 4 Bi and 3 Mo. Through its 6 O, Mo shares corners with 6 Bi and 4 Mo (Mo–O–Mo 161°).", "The crystal lies 59 meV per atom above another structure of this formula, a measured one (COD 9011351) in space group Pca2_1. That structure has a formation energy of −1.745 eV per atom and 14.0 Å³ per atom, and is listed with 36 atoms in its primitive cell. On its own mesh of k-points, that structure's gap is 2.4 eV in r²SCAN.", "The relaxed crystal is itself among the listed phases, one from the Materials Project, and the Materials Project or the COD lists a sample in its space group.", "No moments survive from a start with parallel spins.", "The band gap is indirect, from a point near k = (0.25, 1, 0.2) to Γ. The least direct gap lies at Γ. Here k is in the reciprocal axes of the conventional cell.", "Spin–orbit coupling changes the gap by at most a third, and on average narrows the direct gaps by under a third of the least one, so the bands are taken not to be inverted by it.", "In r²SCAN, a gap as narrow as this crystal's is often half the real one, or less."]}, "run_times": {"relaxation_and_ground_state": ["r²SCAN single point, 4 runs (18 atoms): from 13 s (75 k-points) to 19 s (192 k-points) on 4 vCPUs (AMD EPYC), summing to 67 s.", "r²SCAN relaxation (18 atoms, 72 k-points, 6 steps): 12 s on 16 vCPUs (AMD EPYC).", "r²SCAN single point with band energies (18 atoms, 120 k-points, bands at 111 k-points): 11 s on 16 vCPUs (AMD EPYC).", "r²SCAN single point with band energies, 2 runs (18 atoms, 120 k-points): 19 s (bands at 15 k-points) and 21 s (bands at 24 k-points) on 4 vCPUs.", "r²SCAN+SOC single point with band energies, 2 runs (18 atoms, 75 k-points): 11 s (with a search for the band edges over many further k-points) and 12 s (bands at 12 k-points) on 16 vCPUs (AMD EPYC).", "Together these used 19 vCPU-minutes."]}}